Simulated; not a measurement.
{"formula": "RbAgCoCl6", "space_group": "C2", "property": "refractive index and optical absorption", "method": {"name": "r²SCAN+U+rVV10 by independent particles, moved to HSE06's gap, without excitons, local fields, phonons or spin–orbit coupling", "program": "dft", "known_error": "We have no test on magnets, and in our tests on 54 other crystals with direct gaps over 1.2 eV, it missed the refractive index measured below the gap by 3% on average."}, "notes": ["HSE06 can hold up moments and open a false gap in a compound that is really a metal, as many with one d electron or a mixed valence are.", "The onsets share the error of HSE06's gap. In our tests on 44 magnetic insulators of 3d metals, HSE06 missed the measured gap, mostly an edge of absorption, by 0.7 eV on average, and was usually too wide.", "The remaining notes are on the crystal's structure and ground state.", "The crystal's structure is within 0.1 Å of space group P312.", "r²SCAN+U+rVV10 can choose the wrong magnetic order, or give one to a crystal that really has none.", "With a U, an order of the d orbitals can distort a crystal far more than it really does."], "caution": "Some of these results are doubtful; see the notes after them.", "structure": {"cell": {"a": 6.321, "b": 11.032, "c": 7.304, "beta": 90.07}, "sites": [["Rb", "2a", 0, 0, 0], ["Ag", "2b", 0, 0.6656, 0.5], ["Co", "2b", 0, 0.3327, 0.5], ["Cl", "4c", 0.1279, 0.4959, 0.6961], ["Cl", "4c", 0.1755, 0.1844, 0.6929], ["Cl", "4c", 0.1863, 0.819, 0.6934]], "relaxed_in": "r²SCAN+U+rVV10 (U = 2.3 eV on Co)", "starting_structure": "a calculated one from the Alexandria database"}, "values": {"refractive_index_at_long_wavelengths": 2.13, "electronic_permittivity": 4.53, "refractive_index_at_589_nm": 2.88, "refractive_index_at_589_nm_by_polarisation": {"at 23° from c": 2.24, "at 23° from a": 2.97, "along b": 3.35}, "birefringence_at_long_wavelengths": 0.212, "birefringence_at_589_nm": 1.102, "abbe_number": null, "onset_of_direct_absorption_at_1_per_μm_eV": 1.59, "onset_above_band_gap_eV": 0.22, "onset_of_direct_absorption_at_10_per_μm_eV": 1.99, "direct_absorption_at_589_nm_per_μm": 23, "efficiency_of_an_ideal_solar_cell_0.5_μm_thick_by_direct_absorption_percent": 26.7}, "ground_state": {"method": "r²SCAN+U+rVV10", "program": "dft", "energy_above_hull_meV_per_atom": 96, "magnetic_order": "antiferromagnetic", "kind_of_order_is_decided_in_this_method": false}, "notes_on_the_results": {"notes": ["Every transition is moved up by 0.79 eV, which makes the least direct gap 1.38 eV, as in HSE06. That is also its band gap, to within 0.02 eV.", "The transition across r²SCAN+U+rVV10's least direct gap is forbidden or nearly so: its Kane energy 2|p|²/m is under 0.01 eV. No transition at that point up to 3.0 eV higher has a mean Kane energy of 1 eV.", "The polarisations' onsets lie close together: their spread, from where one reaches 1 per μm to where all do, is 0.03 eV.", "Up to 8 eV, the mean ε₂, smoothed by 0.1 eV, has 5 peaks, of which the lowest in energy and the most prominent are 6.0 at 2.2 eV, 5.1 at 2.6 eV, 2.7 at 4.1 eV and 1.0 at 6.8 eV.", "Light of 589 nm lies above the direct gap, so the index there is the real part of a complex one, which we haven't tested and which can change fast with the wavelength. The mean index doesn't rise from 656 nm to 486, where it is 2.72 and 2.46, so it has no Abbe number.", "Sunlight (AM1.5G) offers 34.0 mA/cm² above the band gap of 1.37 eV, of which a film 500 nm thick on a mirror, with no reflection at its front, absorbs 27.2. With only the radiative loss of a perfect absorber with that gap, a film's efficiency would be 26.7%. That is as uncertain as the absorption near the edge.", "The shift exceeds the gap that it corrects, so the strength of the absorption near the edge is uncertain. Where that absorption is strong, the index is uncertain too, even at long wavelengths. In a magnet one shift for all transitions is crude, and those within an ion's own shell, which colour many such crystals, are missing.", "The remaining notes are on the crystal's structure and ground state.", "The crystal's relaxation began in space group P312 with 9 atoms in the primitive cell, and didn't keep that symmetry.", "The magnetic order is undecided, since the lowest states are too close to rank with confidence.", "The crystal has moments on Ag, which has no U, and in our tests on such compounds the gap in r²SCAN+U+rVV10 was typically a third of HSE06's."]}, "run_times": {"this_property": ["HSE06 single point with band energies (18 atoms, 24 k-points, bands at 8 k-points, spin-polarised): 66 s on 32 vCPUs (AMD EPYC).", "r²SCAN+U+rVV10 single point with independent-particle optics (18 atoms, 96 k-points, 24-point k-mesh for the optics, 188 bands, k·p interpolation between the k-points, spin-polarised): 80 s on 16 vCPUs (AMD EPYC).", "r²SCAN+U+rVV10 single point with independent-particle optics (18 atoms, 96 k-points, 1 k-point for the optics, 38 empty bands, spin-polarised): 1.7 min on 16 vCPUs (AMD EPYC).", "Together these used 84 vCPU-minutes."]}}